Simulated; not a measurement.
{"formula": "Ba2CoGe2O7", "space_group": "P-42_1m", "property": "lattice thermal conductivity", "of": {"temperature_K": 300}, "method": {"name": "the phonons' Boltzmann equation with three-phonon, four-phonon and isotope scattering but none by spins, and wave-like tunnelling between branches, on forces from r²SCAN+U", "program": "The DFT code, phono3py 4.13 and FourPhonon 1.3, with our own scripts for the force constants", "known_error": "In our test of r²SCAN near 300 K on 44 crystals that are bonded in three dimensions, it lay typically 13% above single crystals' measured values and 50% above polycrystals', and one in ten was off by a factor of 2. None of those was a metal or a magnet, or held hydrogen."}, "notes": ["The conductivity is a mean over directions, for the perfect lattice as it is at 0 K, whether or not that survives to this temperature.", "The force constants were fitted to the forces in 58 randomly displaced supercells, with Born charges found by perturbation theory with PBEsol+U, on the crystal as relaxed in that, with a U of 3.32 eV on Co.", "The forces are those of the antiferromagnetic state that was calculated, at 0 K. Heat that the spins carry is left out, and so is their scattering of phonons. That scattering would lower the lattice's part, above all where the spins are disordered. In our test at 300 K, MnF₂, MnO and MnTe, and NiO and Fe₂O₃ with a U, came out at 0.7 to 1.4 times their measured conductivities, but Cr₂O₃ at 3.4 times.", "The strongest bonds set the cubic forces' share, which says little of a loosely held atom.", "The carriers' medians are weighted by the heat that each mode carries, and that of the free path needn't be the product of the other two. These medians follow whichever modes still carry the heat, so more scattering can raise them.", "Branches are counted from the lowest at each wavevector.", "The phonons' mesh has 225 wavevectors, and a listed mode's share of the heat is that of all its equivalent wavevectors together. The modes nearest Γ also stand for the longer waves that the mesh misses, so their shares, and those of the lowest frequencies, depend on the mesh.", "Tunnelling between branches is in the conductivity, and is left out of the shares of the heat and of the medians.", "The grains' walls are taken to scatter every phonon. The values by axis within one grain have the bulk crystal's tunnelling.", "An element's sites are numbered in the order in which the structure lists them.", "The heat capacity and the diffusivity too are the vibrations' alone.", "Wavevectors q are in the reciprocal axes of the conventional cell.", "The remaining notes are on the crystal's structure and ground state.", "In our tests on oxides, the gap in r²SCAN with a U missed measured ones by 0.5 eV on average, and was about as often too wide as too narrow.", "r²SCAN+U can choose the wrong magnetic order, or give one to a crystal that really has none."], "structure": {"cell": {"a": 8.398, "c": 5.564}, "sites": [["Ba", "4e", 0.1653, 0.6653, 0.4923], ["Co", "2a", 0, 0, 0], ["Ge", "4e", 0.3592, 0.8592, 0.0397], ["O", "2c", 0, 0.5, 0.8411], ["O", "4e", 0.3616, 0.8616, 0.7297], ["O", "8f", 0.0795, 0.1843, 0.8123]], "relaxed_in": "r²SCAN+U (U = 2.3 eV on Co)", "starting_structure": "a measured one from the Crystallography Open Database"}, "values": {"conductivity_W_per_m_K": 2.1, "conductivity_by_axis_W_per_m_K": {"a": 2.3, "b": 2.3, "c": 1.9}, "isotopically_pure_conductivity_W_per_m_K": 2.2, "conductivity_in_100_nm_grains_W_per_m_K": 1.5, "conductivity_by_axis_within_one_100_nm_grain_W_per_m_K": {"a": 1.6, "b": 1.6, "c": 1.4}, "frequency_below_which_heat_is_carried_in_100_nm_grains_cm-1": {"50%": 49, "90%": 316}, "percent_of_heat_by_the_lowest_three_branches_in_100_nm_grains": 61, "lattice_thermal_diffusivity_mm2_per_s": 1.1, "isochoric_heat_capacity_MJ_per_m3_K": 1.99, "heat_carriers": {"median_free_path_nm": 39, "median_speed_km_per_s": 2.3, "median_lifetime_ps": 16, "percent_of_heat_capacity_that_carries_half_the_heat": 0.46}, "frequency_below_which_heat_is_carried_cm-1": {"50%": 38, "90%": 201}, "percent_of_heat_by_frequency_cm-1": {"0 to 50": 68, "50 to 100": 15, "100 to 150": 5, "150 to 200": 2, "200 to 250": 2, "250 to 300": 1, "300 to 350": 2, "350 to 400": 1, "over 400": 4}, "percent_of_heat_by_branch": {"1": 26, "2": 32, "3": 16, "4": 3, "5": 1, "6": 1, "7 to 72": 21}, "modes_that_carry_the_most_heat": [{"branch": 2, "at": "q = (1/5, 0, 0)", "equivalent_wavevectors": 4, "frequency_cm-1": 22, "speed_km_per_s": 2.6, "lifetime_ps": 80, "percent_of_heat": 11.6}, {"branch": 1, "at": "q = (1/5, 0, 1/9)", "equivalent_wavevectors": 8, "frequency_cm-1": 26, "speed_km_per_s": 2.3, "lifetime_ps": 50, "percent_of_heat": 8.9}, {"branch": 3, "at": "q = (1/5, 0, 0)", "equivalent_wavevectors": 4, "frequency_cm-1": 38, "speed_km_per_s": 4.3, "lifetime_ps": 17, "percent_of_heat": 6.5}, {"branch": 2, "at": "q = (1/5, 0, 1/9)", "equivalent_wavevectors": 8, "frequency_cm-1": 28, "speed_km_per_s": 2.6, "lifetime_ps": 25, "percent_of_heat": 5.3}, {"branch": 3, "at": "q = (0, 0, 1/9)", "equivalent_wavevectors": 2, "frequency_cm-1": 33, "speed_km_per_s": 4.9, "lifetime_ps": 24, "percent_of_heat": 4.6}, {"branch": 1, "at": "q = (1/5, 1/5, 0)", "equivalent_wavevectors": 4, "frequency_cm-1": 27, "speed_km_per_s": 2.2, "lifetime_ps": 44, "percent_of_heat": 3.8}, {"branch": 2, "at": "q = (1/5, 1/5, 1/9)", "equivalent_wavevectors": 8, "frequency_cm-1": 33, "speed_km_per_s": 2.3, "lifetime_ps": 20, "percent_of_heat": 3.1}, {"branch": 3, "at": "q = (1/5, 1/5, 0)", "equivalent_wavevectors": 4, "frequency_cm-1": 54, "speed_km_per_s": 3.7, "lifetime_ps": 9.9, "percent_of_heat": 2.3}], "heat_capacity_weighted_anharmonic_linewidth_percent_of_frequency": 3.2, "cubic_forces_at_classical_thermal_displacements_percent_of_harmonic": 17, "four_phonon_percent_of_heat_carrying_phonons_scattering": 13, "tunnelling_percent_of_conductivity": 15}, "ground_state": {"method": "r²SCAN+U", "program": "dft", "energy_above_hull_meV_per_atom": 0, "magnetic_order": "antiferromagnetic"}, "notes_on_the_results": {"notes": ["The conductivity would be 13% higher without four-phonon scattering, and unchanged in the relaxation-time approximation.", "Our own correction for the longest sound waves, which phono3py's mesh samples poorly, gives 18% of the conductivity.", "Tunnelling isn't calculated again for the mean values without four-phonon scattering, with one isotope of each element and in grains, but is held at 0.33 W/(m K).", "By the fitted force constants, the lowest optical mode at Γ is 54 cm⁻¹, moving the atoms mostly perpendicular to c, with 93% of its kinetic energy on Ba; and the lowest mode of the waves that double the cell, at X, is 47 cm⁻¹, moving the atoms mostly along c, with 53% of its kinetic energy on Ba, 20% on O (12% on O3) and 20% on Ge.", "A separate calculation of its harmonic spectrum, by frozen waves, found no imaginary mode at its own wavevectors."]}, "run_times": {"this_property": ["Drawing of randomly displaced supercells: 2 s on 4 vCPUs (Intel Xeon).", "r²SCAN+U single point, 62 runs (spin-polarised): from 25 s (72 atoms, 3 k-points) to 2.0 min (120 atoms, 4 k-points) on 16 vCPUs (AMD EPYC), summing to 56 min.", "PBEsol+U single point, 4 runs (24 atoms, spin-polarised): from 16 s (16 k-points, light settings) to 21 s (24 k-points) on 4 vCPUs (AMD EPYC), summing to 76 s.", "PBEsol+U single point (24 atoms, 175 k-points, spin-polarised): 33 s on 16 vCPUs (AMD EPYC).", "PBEsol+U search for the lowest filling of the orbitals, 2 runs (24 atoms, 8 k-points, spin-polarised, light settings): 16 to 44 s each on 4 vCPUs (AMD EPYC).", "PBEsol+U relaxation (24 atoms, 24 k-points, spin-polarised, 6 steps): 21 s on 16 vCPUs (AMD EPYC).", "PBEsol+U single point with band energies, 2 runs (24 atoms, 175 k-points, spin-polarised): 31 s (bands at 15 k-points) and 33 s (bands at 27 k-points) on 16 vCPUs (AMD EPYC).", "PBEsol+U DFPT permittivity and Born charges with their ground state (24 atoms, 54 k-points, 96-point k-mesh for the field's response in a reduced basis, spin-polarised): 9.6 min on 16 vCPUs (AMD EPYC).", "phono3py and FourPhonon, phonon Boltzmann transport with three-phonon scattering and randomly sampled four-phonon processes, after a fit of force constants to given forces (24 atoms, 225 three-phonon q-points): 3.7 min on 16 vCPUs (AMD EPYC).", "Together these used 19 vCPU-hours."]}}